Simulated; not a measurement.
{"series": "F atoms in place of O in amorphous Ga–Zn oxide (Ga:Zn = 1:1)", "what_changes": "the site, named by the metals about the O that was taken out", "about": "These values are gathered from the members' own records, and the series may have further members that aren't given here. A pair of members is compared in the methods that have both. The methods disagree on it if two put it in opposite orders, each by more than any stated margin, and it's otherwise too close to tell if one is within that margin. Signs are counted likewise. A percentage is null where the mean size is within the margin. Agreement between methods doesn't show that they're right.", "quantities": [{"quantity": "the level (+1/−1) from the conduction edge, in eV", "methods_and_checks": ["Plane-wave PAW DFT in our DFT code, in periodic amorphous cells of about 72 metal atoms that a learned potential quenched and r²SCAN relaxed. r²SCAN found the structures, and the hybrids are single points there. DD-PBE0 has 1/ε∞ of exact exchange, and HISS is a double range-separated hybrid. Each site is an O that was chosen at random, apart from its cell's others. \"HSE06, relaxed\" is no single point, but has each structure converged again in HSE06. At each charge DFT relaxed starting structures about the site. Where a first round of those gave a form of the wanted sort, with an even number of electrons, a learned potential proposed more. The lowest form of that sort was taken, which needn't be the lowest in the cell. Where hops were searched, it then settled, step by step, into any lower minimum that it reaches with its charge kept, either over less than 0.2 eV or, if that minimum is no hop away, by a way no higher than its lowest hop. The film wasn't annealed about it. At +1 it's the ion F⁻ at the chosen O's site, or within 2.5 Å of it. At −1, r²SCAN searched for a form that traps two further electrons on metals, of which one lies within 4.2 Å of that site or of the ion. Where there is none, or the level (+1/−1) lies over the conduction edge, it's a shallow donor as far as this search shows, and any such trap is at most metastable. Its starts had the ion at or beside its site, so that form and level are for an ion that has had no time to diffuse away. Parting into a neutral vacancy and a distant ion is often lower, and is estimated apart, where both were calculated. That adds the vacancy's formation energy to that of the added ion that is its cell's lowest in r²SCAN, with no interaction or barrier. Charge 0 wasn't searched, since all three traps of one electron that we tested gave it to the band in a larger cell. A formation energy has the Fermi level at the same method's conduction edge, counts F from ½F₂ and O from ½O₂ at rest, and has Kumagai and Oba's correction for a charge's images. A level (q/q′) is the Fermi level at which those charges' lowest forms tie. Unless they say otherwise, levels are counted from the same method's conduction edge in the perfect cell, with its atoms at rest, so a positive one is in the band. The valence edge is that cell's highest filled level, and a level under it means that the holes would rather be in the band. Two charges' forms may lie at different places, and what is calculated from both then includes the energy of that move. A site that has no such form, as one that traps nothing, has no value. At 30 sites of ten such defects in three compositions, r²SCAN's search was repeated with up to twice the starts and other random shakes. Of their 55 forms, 51 kept their energy within 0.05 eV. The other four differed by 0.3 to 0.5 eV (20 to 35% of r²SCAN's mean gap), two each way, so a search can miss a lower form. The two that fell were among the five traps beside F or Cl, so the level (+1/−1) may well be too high, there by 0.15 eV. In cells four times as large, relaxed again in r²SCAN at the lower cutoff and with no new search, 55 formation energies moved by 0.13 eV, and 39 levels by 0.12 (root mean squares; both about 9% of that gap). Those of charged added O, of two holes and of two trapped electrons moved by up to 0.5. At the same structures, 16 r²SCAN levels differed in VASP by 0.04 eV, and 47 formation energies by 0.08 (root mean squares; 3 and 6% of that gap). From each method's conduction edge, 27 two-electron levels of added O, and of N, F or Cl in an O's place, lay on average 0.60 eV higher in r²SCAN than in the RPA with G₀W₀'s edge, and 0.42 higher in HSE06 (20 and 14% of G₀W₀'s gap). DD-PBE0's and HISS's differed from the RPA's by 2 and 4% of it (root mean squares). No energy or level of this defect in an amorphous film was compared with a measurement, so those and their trends with composition are unchecked. In crystals, the enthalpies of making ZnF₂ and GaF₃ from their metals' oxides and F₂, with O₂ given off, were compared with measured ones, at 298 K and with r²SCAN's harmonic modes. HSE06's were 2.5% off (0.05 eV for each F; a root mean square), within our bar of 0.2 eV, r²SCAN's and DD-PBE0's 3%, and HISS's 6%. In crystalline In₂O₃ and ZnO, r²SCAN's search found no form that traps further electrons. That agrees with measured films of In₂O₃ and (Mg,Zn)O, in which F is a shallow donor, though most of their F gives no carrier. HSE06's gap of amorphous InGaZnO₄ is 21% under measured ones, and DD-PBE0's and HISS's are 8 to 9% over."], "members": [{"member": "cell 1, site 110 (GaZn3)", "note": "A form of it settled lower while its hops were searched.", "r²SCAN": 0.16, "HSE06": -0.11, "DD-PBE0": -0.64, "HISS": -0.52, "HSE06, relaxed": -0.13}, {"member": "cell 1, site 138 (Ga2Zn2)", "r²SCAN": 0.53, "HSE06": 0.3, "DD-PBE0": -0.2, "HISS": -0.02, "HSE06, relaxed": 0.28}, {"member": "cell 2, site 102 (Ga3)", "note": "Its charges' forms lie 2.6 Å apart.", "r²SCAN": 0.46, "HSE06": 0.21, "DD-PBE0": -0.3, "HISS": -0.11, "HSE06, relaxed": 0.19}, {"member": "cell 2, site 115 (Ga2Zn)", "r²SCAN": 0.32, "HSE06": 0.06, "DD-PBE0": -0.45, "HISS": -0.28, "HSE06, relaxed": 0.04}, {"member": "cell 3, site 78 (GaZn2)", "note": "One of its forms is shallow in r²SCAN.", "HSE06": 0.34, "DD-PBE0": -0.17, "HISS": 0.02, "HSE06, relaxed": 0.31}, {"member": "cell 3, site 89 (GaZn3)", "r²SCAN": 0.57, "HSE06": 0.34, "DD-PBE0": -0.13, "HISS": 0.17, "HSE06, relaxed": 0.32}, {"member": "cell 4, site 148 (Ga2Zn2)", "r²SCAN": 0.47, "HSE06": 0.21, "DD-PBE0": -0.29, "HISS": -0.09, "HSE06, relaxed": 0.2}, {"member": "cell 4, site 72 (Ga2Zn)", "note": "A form of it settled lower while its hops were searched.", "r²SCAN": 0.46, "HSE06": 0.21, "DD-PBE0": -0.27, "HISS": -0.06}, {"member": "cell 5, site 101 (Ga2Zn)", "note": "A form of it settled lower while its hops were searched.", "r²SCAN": 0.37, "HSE06": 0.13, "DD-PBE0": -0.36, "HISS": -0.16, "HSE06, relaxed": 0.11}, {"member": "cell 5, site 79 (Ga3)", "r²SCAN": 0.33, "HSE06": 0.07, "DD-PBE0": -0.45, "HISS": -0.26, "HSE06, relaxed": 0.05}, {"member": "cell 6, site 107 (Ga2Zn)", "note": "One of its forms is shallow in r²SCAN.", "HSE06": 0.43, "DD-PBE0": -0.06, "HISS": 0.14, "HSE06, relaxed": 0.41}, {"member": "cell 6, site 89 (Ga2Zn)", "r²SCAN": 0.1, "HSE06": -0.15, "DD-PBE0": -0.63, "HISS": -0.38, "HSE06, relaxed": -0.17}, {"member": "cell 7, site 116 (Ga2Zn)", "note": "A form of it settled lower while its hops were searched.", "r²SCAN": 0.42, "HSE06": 0.15, "DD-PBE0": -0.34, "HISS": -0.16, "HSE06, relaxed": 0.13}, {"member": "cell 7, site 87 (GaZn2)", "note": "Its charges' forms lie 2.2 Å apart.", "r²SCAN": 0.28, "HSE06": 0.07, "DD-PBE0": -0.42, "HISS": -0.22, "HSE06, relaxed": 0.05}, {"member": "cell 8, site 152 (Ga2Zn)", "r²SCAN": 0.59, "HSE06": 0.36, "DD-PBE0": -0.11, "HISS": 0.13, "HSE06, relaxed": 0.34}, {"member": "cell 8, site 98 (GaZn3)", "note": "One of its forms is shallow in r²SCAN.", "HSE06": 0.7, "DD-PBE0": 0.24, "HISS": 0.49, "HSE06, relaxed": 0.68}]}, {"quantity": "the formation energy at charge +1, in eV", "methods_and_checks": ["Plane-wave PAW DFT in our DFT code, in periodic amorphous cells of about 72 metal atoms that a learned potential quenched and r²SCAN relaxed. r²SCAN found the structures, and the hybrids are single points there. DD-PBE0 has 1/ε∞ of exact exchange, and HISS is a double range-separated hybrid. Each site is an O that was chosen at random, apart from its cell's others. \"HSE06, relaxed\" is no single point, but has each structure converged again in HSE06. At each charge DFT relaxed starting structures about the site. Where a first round of those gave a form of the wanted sort, with an even number of electrons, a learned potential proposed more. The lowest form of that sort was taken, which needn't be the lowest in the cell. Where hops were searched, it then settled, step by step, into any lower minimum that it reaches with its charge kept, either over less than 0.2 eV or, if that minimum is no hop away, by a way no higher than its lowest hop. The film wasn't annealed about it. At +1 it's the ion F⁻ at the chosen O's site, or within 2.5 Å of it. At −1, r²SCAN searched for a form that traps two further electrons on metals, of which one lies within 4.2 Å of that site or of the ion. Where there is none, or the level (+1/−1) lies over the conduction edge, it's a shallow donor as far as this search shows, and any such trap is at most metastable. Its starts had the ion at or beside its site, so that form and level are for an ion that has had no time to diffuse away. Parting into a neutral vacancy and a distant ion is often lower, and is estimated apart, where both were calculated. That adds the vacancy's formation energy to that of the added ion that is its cell's lowest in r²SCAN, with no interaction or barrier. Charge 0 wasn't searched, since all three traps of one electron that we tested gave it to the band in a larger cell. A formation energy has the Fermi level at the same method's conduction edge, counts F from ½F₂ and O from ½O₂ at rest, and has Kumagai and Oba's correction for a charge's images. A level (q/q′) is the Fermi level at which those charges' lowest forms tie. Unless they say otherwise, levels are counted from the same method's conduction edge in the perfect cell, with its atoms at rest, so a positive one is in the band. The valence edge is that cell's highest filled level, and a level under it means that the holes would rather be in the band. Two charges' forms may lie at different places, and what is calculated from both then includes the energy of that move. A site that has no such form, as one that traps nothing, has no value. At 30 sites of ten such defects in three compositions, r²SCAN's search was repeated with up to twice the starts and other random shakes. Of their 55 forms, 51 kept their energy within 0.05 eV. The other four differed by 0.3 to 0.5 eV (20 to 35% of r²SCAN's mean gap), two each way, so a search can miss a lower form. The two that fell were among the five traps beside F or Cl, so the level (+1/−1) may well be too high, there by 0.15 eV. In cells four times as large, relaxed again in r²SCAN at the lower cutoff and with no new search, 55 formation energies moved by 0.13 eV, and 39 levels by 0.12 (root mean squares; both about 9% of that gap). Those of charged added O, of two holes and of two trapped electrons moved by up to 0.5. At the same structures, 16 r²SCAN levels differed in VASP by 0.04 eV, and 47 formation energies by 0.08 (root mean squares; 3 and 6% of that gap). From each method's conduction edge, 27 two-electron levels of added O, and of N, F or Cl in an O's place, lay on average 0.60 eV higher in r²SCAN than in the RPA with G₀W₀'s edge, and 0.42 higher in HSE06 (20 and 14% of G₀W₀'s gap). DD-PBE0's and HISS's differed from the RPA's by 2 and 4% of it (root mean squares). No energy or level of this defect in an amorphous film was compared with a measurement, so those and their trends with composition are unchecked. In crystals, the enthalpies of making ZnF₂ and GaF₃ from their metals' oxides and F₂, with O₂ given off, were compared with measured ones, at 298 K and with r²SCAN's harmonic modes. HSE06's were 2.5% off (0.05 eV for each F; a root mean square), within our bar of 0.2 eV, r²SCAN's and DD-PBE0's 3%, and HISS's 6%. In crystalline In₂O₃ and ZnO, r²SCAN's search found no form that traps further electrons. That agrees with measured films of In₂O₃ and (Mg,Zn)O, in which F is a shallow donor, though most of their F gives no carrier. HSE06's gap of amorphous InGaZnO₄ is 21% under measured ones, and DD-PBE0's and HISS's are 8 to 9% over."], "members": [{"member": "cell 1, site 110 (GaZn3)", "note": "Its own metals are Zn3. A form of it settled lower while its hops were searched.", "r²SCAN": -0.22, "HSE06": 0.15, "DD-PBE0": 0.72, "HISS": 0.71, "HSE06, relaxed": 0.17}, {"member": "cell 1, site 138 (Ga2Zn2)", "note": "Its own metals are GaZn2.", "r²SCAN": -0.49, "HSE06": -0.21, "DD-PBE0": 0.31, "HISS": 0.24, "HSE06, relaxed": -0.19}, {"member": "cell 2, site 102 (Ga3)", "note": "Its own metals are Ga2.", "r²SCAN": -0.16, "HSE06": 0.12, "DD-PBE0": 0.62, "HISS": 0.48, "HSE06, relaxed": 0.13}, {"member": "cell 2, site 115 (Ga2Zn)", "note": "Its own metals are GaZn2.", "r²SCAN": -0.75, "HSE06": -0.54, "DD-PBE0": -0.09, "HISS": -0.28, "HSE06, relaxed": -0.53}, {"member": "cell 3, site 78 (GaZn2)", "r²SCAN": -0.57, "HSE06": -0.27, "DD-PBE0": 0.23, "HISS": 0.08, "HSE06, relaxed": -0.25}, {"member": "cell 3, site 89 (GaZn3)", "note": "Its own metals are GaZn.", "r²SCAN": -0.52, "HSE06": -0.24, "DD-PBE0": 0.25, "HISS": 0.11, "HSE06, relaxed": -0.22}, {"member": "cell 4, site 148 (Ga2Zn2)", "note": "Its own metals are Ga2.", "r²SCAN": -0.37, "HSE06": -0.06, "DD-PBE0": 0.46, "HISS": 0.31, "HSE06, relaxed": -0.04}, {"member": "cell 4, site 72 (Ga2Zn)", "note": "A form of it settled lower while its hops were searched.", "r²SCAN": -0.59, "HSE06": -0.29, "DD-PBE0": 0.18, "HISS": 0.02, "HSE06, relaxed": -0.26}, {"member": "cell 5, site 101 (Ga2Zn)", "note": "Its own metals are Ga2. A form of it settled lower while its hops were searched.", "r²SCAN": -0.37, "HSE06": -0.08, "DD-PBE0": 0.37, "HISS": 0.15, "HSE06, relaxed": -0.06}, {"member": "cell 5, site 79 (Ga3)", "note": "Its own metals are Ga2.", "r²SCAN": 0.27, "HSE06": 0.54, "DD-PBE0": 1.06, "HISS": 0.93, "HSE06, relaxed": 0.56}, {"member": "cell 6, site 107 (Ga2Zn)", "r²SCAN": -0.5, "HSE06": -0.19, "DD-PBE0": 0.32, "HISS": 0.18, "HSE06, relaxed": -0.18}, {"member": "cell 6, site 89 (Ga2Zn)", "note": "Its own metals are GaZn.", "r²SCAN": 0.01, "HSE06": 0.33, "DD-PBE0": 0.83, "HSE06, relaxed": 0.35}, {"member": "cell 7, site 116 (Ga2Zn)", "note": "Its own metals are GaZn. A form of it settled lower while its hops were searched.", "r²SCAN": 0.14, "HSE06": 0.49, "DD-PBE0": 0.99, "HISS": 0.89, "HSE06, relaxed": 0.51}, {"member": "cell 7, site 87 (GaZn2)", "note": "Its own metals are GaZn.", "r²SCAN": -0.38, "HSE06": -0.08, "DD-PBE0": 0.43, "HISS": 0.31, "HSE06, relaxed": -0.06}, {"member": "cell 8, site 152 (Ga2Zn)", "note": "Its own metals are GaZn.", "r²SCAN": -0.29, "HSE06": 0.05, "DD-PBE0": 0.55, "HISS": 0.41, "HSE06, relaxed": 0.07}, {"member": "cell 8, site 98 (GaZn3)", "note": "Its own metals are GaZn2.", "r²SCAN": -0.86, "HSE06": -0.58, "DD-PBE0": -0.1, "HISS": -0.28, "HSE06, relaxed": -0.57}]}, {"quantity": "the formation energy at charge −1, in eV", "methods_and_checks": ["Plane-wave PAW DFT in our DFT code, in periodic amorphous cells of about 72 metal atoms that a learned potential quenched and r²SCAN relaxed. r²SCAN found the structures, and the hybrids are single points there. DD-PBE0 has 1/ε∞ of exact exchange, and HISS is a double range-separated hybrid. Each site is an O that was chosen at random, apart from its cell's others. \"HSE06, relaxed\" is no single point, but has each structure converged again in HSE06. At each charge DFT relaxed starting structures about the site. Where a first round of those gave a form of the wanted sort, with an even number of electrons, a learned potential proposed more. The lowest form of that sort was taken, which needn't be the lowest in the cell. Where hops were searched, it then settled, step by step, into any lower minimum that it reaches with its charge kept, either over less than 0.2 eV or, if that minimum is no hop away, by a way no higher than its lowest hop. The film wasn't annealed about it. At +1 it's the ion F⁻ at the chosen O's site, or within 2.5 Å of it. At −1, r²SCAN searched for a form that traps two further electrons on metals, of which one lies within 4.2 Å of that site or of the ion. Where there is none, or the level (+1/−1) lies over the conduction edge, it's a shallow donor as far as this search shows, and any such trap is at most metastable. Its starts had the ion at or beside its site, so that form and level are for an ion that has had no time to diffuse away. Parting into a neutral vacancy and a distant ion is often lower, and is estimated apart, where both were calculated. That adds the vacancy's formation energy to that of the added ion that is its cell's lowest in r²SCAN, with no interaction or barrier. Charge 0 wasn't searched, since all three traps of one electron that we tested gave it to the band in a larger cell. A formation energy has the Fermi level at the same method's conduction edge, counts F from ½F₂ and O from ½O₂ at rest, and has Kumagai and Oba's correction for a charge's images. A level (q/q′) is the Fermi level at which those charges' lowest forms tie. Unless they say otherwise, levels are counted from the same method's conduction edge in the perfect cell, with its atoms at rest, so a positive one is in the band. The valence edge is that cell's highest filled level, and a level under it means that the holes would rather be in the band. Two charges' forms may lie at different places, and what is calculated from both then includes the energy of that move. A site that has no such form, as one that traps nothing, has no value. At 30 sites of ten such defects in three compositions, r²SCAN's search was repeated with up to twice the starts and other random shakes. Of their 55 forms, 51 kept their energy within 0.05 eV. The other four differed by 0.3 to 0.5 eV (20 to 35% of r²SCAN's mean gap), two each way, so a search can miss a lower form. The two that fell were among the five traps beside F or Cl, so the level (+1/−1) may well be too high, there by 0.15 eV. In cells four times as large, relaxed again in r²SCAN at the lower cutoff and with no new search, 55 formation energies moved by 0.13 eV, and 39 levels by 0.12 (root mean squares; both about 9% of that gap). Those of charged added O, of two holes and of two trapped electrons moved by up to 0.5. At the same structures, 16 r²SCAN levels differed in VASP by 0.04 eV, and 47 formation energies by 0.08 (root mean squares; 3 and 6% of that gap). From each method's conduction edge, 27 two-electron levels of added O, and of N, F or Cl in an O's place, lay on average 0.60 eV higher in r²SCAN than in the RPA with G₀W₀'s edge, and 0.42 higher in HSE06 (20 and 14% of G₀W₀'s gap). DD-PBE0's and HISS's differed from the RPA's by 2 and 4% of it (root mean squares). No energy or level of this defect in an amorphous film was compared with a measurement, so those and their trends with composition are unchecked. In crystals, the enthalpies of making ZnF₂ and GaF₃ from their metals' oxides and F₂, with O₂ given off, were compared with measured ones, at 298 K and with r²SCAN's harmonic modes. HSE06's were 2.5% off (0.05 eV for each F; a root mean square), within our bar of 0.2 eV, r²SCAN's and DD-PBE0's 3%, and HISS's 6%. In crystalline In₂O₃ and ZnO, r²SCAN's search found no form that traps further electrons. That agrees with measured films of In₂O₃ and (Mg,Zn)O, in which F is a shallow donor, though most of their F gives no carrier. HSE06's gap of amorphous InGaZnO₄ is 21% under measured ones, and DD-PBE0's and HISS's are 8 to 9% over."], "members": [{"member": "cell 1, site 110 (GaZn3)", "note": "Its own metals are Zn3.", "r²SCAN": 0.11, "HSE06": -0.08, "DD-PBE0": -0.56, "HISS": -0.33, "HSE06, relaxed": -0.09}, {"member": "cell 1, site 138 (Ga2Zn2)", "note": "Its own metals are GaZn.", "r²SCAN": 0.58, "HSE06": 0.39, "DD-PBE0": -0.09, "HISS": 0.19, "HSE06, relaxed": 0.37}, {"member": "cell 2, site 102 (Ga3)", "note": "Its own metals are Ga2Zn.", "r²SCAN": 0.75, "HSE06": 0.53, "DD-PBE0": 0.02, "HISS": 0.27, "HSE06, relaxed": 0.52}, {"member": "cell 2, site 115 (Ga2Zn)", "note": "Its own metals are GaZn2.", "r²SCAN": -0.1, "HSE06": -0.42, "DD-PBE0": -0.99, "HISS": -0.85, "HSE06, relaxed": -0.44}, {"member": "cell 3, site 78 (GaZn2)", "note": "One of its forms is shallow in r²SCAN.", "HSE06": 0.4, "DD-PBE0": -0.11, "HISS": 0.12, "HSE06, relaxed": 0.37}, {"member": "cell 3, site 89 (GaZn3)", "note": "Its own metals are Ga.", "r²SCAN": 0.62, "HSE06": 0.45, "DD-PBE0": 0.0, "HISS": 0.44, "HSE06, relaxed": 0.41}, {"member": "cell 4, site 148 (Ga2Zn2)", "note": "Its own metals are GaZn2.", "r²SCAN": 0.56, "HSE06": 0.37, "DD-PBE0": -0.12, "HISS": 0.12, "HSE06, relaxed": 0.35}, {"member": "cell 4, site 72 (Ga2Zn)", "note": "Its own metals are GaZn2.", "r²SCAN": 0.33, "HSE06": 0.12, "DD-PBE0": -0.35, "HISS": -0.1}, {"member": "cell 5, site 101 (Ga2Zn)", "note": "Its own metals are Ga2.", "r²SCAN": 0.38, "HSE06": 0.18, "DD-PBE0": -0.35, "HISS": -0.18, "HSE06, relaxed": 0.16}, {"member": "cell 5, site 79 (Ga3)", "note": "Its own metals are GaZn.", "r²SCAN": 0.93, "HSE06": 0.68, "DD-PBE0": 0.17, "HISS": 0.42}, {"member": "cell 6, site 107 (Ga2Zn)", "note": "Its own metals are GaZn. One of its forms is shallow in r²SCAN.", "DD-PBE0": 0.19, "HISS": 0.47, "HSE06, relaxed": 0.64}, {"member": "cell 6, site 89 (Ga2Zn)", "note": "Its own metals are GaZn.", "r²SCAN": 0.22, "HSE06": 0.03, "DD-PBE0": -0.43, "HISS": -0.11, "HSE06, relaxed": 0.01}, {"member": "cell 7, site 116 (Ga2Zn)", "note": "Its own metals are GaZn.", "r²SCAN": 0.97, "HSE06": 0.79, "DD-PBE0": 0.3, "HISS": 0.58, "HSE06, relaxed": 0.77}, {"member": "cell 7, site 87 (GaZn2)", "note": "Its own metals are Ga2.", "r²SCAN": 0.18, "HSE06": 0.06, "DD-PBE0": -0.41, "HISS": -0.13, "HSE06, relaxed": 0.04}, {"member": "cell 8, site 152 (Ga2Zn)", "note": "Its own metals are Ga3.", "r²SCAN": 0.89, "HSE06": 0.78, "DD-PBE0": 0.32, "HSE06, relaxed": 0.75}, {"member": "cell 8, site 98 (GaZn3)", "note": "One of its forms is shallow in r²SCAN.", "HSE06": 0.82, "DD-PBE0": 0.37, "HISS": 0.71, "HSE06, relaxed": 0.8}]}, {"quantity": "the Fermi level at which the ion at charge +1 would take two electrons and part into a neutral vacancy and a distant ion, from the conduction edge, in eV", "methods_and_checks": ["Plane-wave PAW DFT in our DFT code, in periodic amorphous cells of about 72 metal atoms that a learned potential quenched and r²SCAN relaxed. r²SCAN found the structures, and the hybrids are single points there. DD-PBE0 has 1/ε∞ of exact exchange, and HISS is a double range-separated hybrid. Each site is an O that was chosen at random, apart from its cell's others. \"HSE06, relaxed\" is no single point, but has each structure converged again in HSE06. At each charge DFT relaxed starting structures about the site. Where a first round of those gave a form of the wanted sort, with an even number of electrons, a learned potential proposed more. The lowest form of that sort was taken, which needn't be the lowest in the cell. Where hops were searched, it then settled, step by step, into any lower minimum that it reaches with its charge kept, either over less than 0.2 eV or, if that minimum is no hop away, by a way no higher than its lowest hop. The film wasn't annealed about it. At +1 it's the ion F⁻ at the chosen O's site, or within 2.5 Å of it. At −1, r²SCAN searched for a form that traps two further electrons on metals, of which one lies within 4.2 Å of that site or of the ion. Where there is none, or the level (+1/−1) lies over the conduction edge, it's a shallow donor as far as this search shows, and any such trap is at most metastable. Its starts had the ion at or beside its site, so that form and level are for an ion that has had no time to diffuse away. Parting into a neutral vacancy and a distant ion is often lower, and is estimated apart, where both were calculated. That adds the vacancy's formation energy to that of the added ion that is its cell's lowest in r²SCAN, with no interaction or barrier. Charge 0 wasn't searched, since all three traps of one electron that we tested gave it to the band in a larger cell. A formation energy has the Fermi level at the same method's conduction edge, counts F from ½F₂ and O from ½O₂ at rest, and has Kumagai and Oba's correction for a charge's images. A level (q/q′) is the Fermi level at which those charges' lowest forms tie. Unless they say otherwise, levels are counted from the same method's conduction edge in the perfect cell, with its atoms at rest, so a positive one is in the band. The valence edge is that cell's highest filled level, and a level under it means that the holes would rather be in the band. Two charges' forms may lie at different places, and what is calculated from both then includes the energy of that move. A site that has no such form, as one that traps nothing, has no value. At 30 sites of ten such defects in three compositions, r²SCAN's search was repeated with up to twice the starts and other random shakes. Of their 55 forms, 51 kept their energy within 0.05 eV. The other four differed by 0.3 to 0.5 eV (20 to 35% of r²SCAN's mean gap), two each way, so a search can miss a lower form. The two that fell were among the five traps beside F or Cl, so the level (+1/−1) may well be too high, there by 0.15 eV. In cells four times as large, relaxed again in r²SCAN at the lower cutoff and with no new search, 55 formation energies moved by 0.13 eV, and 39 levels by 0.12 (root mean squares; both about 9% of that gap). Those of charged added O, of two holes and of two trapped electrons moved by up to 0.5. At the same structures, 16 r²SCAN levels differed in VASP by 0.04 eV, and 47 formation energies by 0.08 (root mean squares; 3 and 6% of that gap). From each method's conduction edge, 27 two-electron levels of added O, and of N, F or Cl in an O's place, lay on average 0.60 eV higher in r²SCAN than in the RPA with G₀W₀'s edge, and 0.42 higher in HSE06 (20 and 14% of G₀W₀'s gap). DD-PBE0's and HISS's differed from the RPA's by 2 and 4% of it (root mean squares). No energy or level of this defect in an amorphous film was compared with a measurement, so those and their trends with composition are unchecked. In crystals, the enthalpies of making ZnF₂ and GaF₃ from their metals' oxides and F₂, with O₂ given off, were compared with measured ones, at 298 K and with r²SCAN's harmonic modes. HSE06's were 2.5% off (0.05 eV for each F; a root mean square), within our bar of 0.2 eV, r²SCAN's and DD-PBE0's 3%, and HISS's 6%. In crystalline In₂O₃ and ZnO, r²SCAN's search found no form that traps further electrons. That agrees with measured films of In₂O₃ and (Mg,Zn)O, in which F is a shallow donor, though most of their F gives no carrier. HSE06's gap of amorphous InGaZnO₄ is 21% under measured ones, and DD-PBE0's and HISS's are 8 to 9% over."], "members": [{"member": "cell 1, site 110 (GaZn3)", "note": "A form of it settled lower while its hops were searched.", "r²SCAN": 0.26, "HSE06": -0.09, "HISS": -0.6, "HSE06, relaxed": -0.12}, {"member": "cell 1, site 138 (Ga2Zn2)", "r²SCAN": 0.7, "HSE06": 0.41, "DD-PBE0": -0.13, "HISS": -0.05, "HSE06, relaxed": 0.39}, {"member": "cell 2, site 102 (Ga3)", "r²SCAN": -0.06, "HSE06": -0.31, "DD-PBE0": -0.83, "HISS": -0.69, "HSE06, relaxed": -0.33}, {"member": "cell 2, site 115 (Ga2Zn)", "r²SCAN": -0.02, "HSE06": -0.25, "DD-PBE0": -0.75, "HISS": -0.58, "HSE06, relaxed": -0.27}, {"member": "cell 3, site 78 (GaZn2)", "r²SCAN": 0.11, "HSE06": -0.16, "HISS": -0.44, "HSE06, relaxed": -0.18}, {"member": "cell 3, site 89 (GaZn3)", "r²SCAN": 0.24, "HSE06": -0.05, "DD-PBE0": -0.54, "HISS": -0.31, "HSE06, relaxed": -0.07}, {"member": "cell 4, site 148 (Ga2Zn2)", "r²SCAN": 0.48, "HSE06": 0.23, "DD-PBE0": -0.27, "HISS": -0.07, "HSE06, relaxed": 0.21}, {"member": "cell 4, site 72 (Ga2Zn)", "note": "A form of it settled lower while its hops were searched.", "r²SCAN": 0.6, "HSE06": 0.36, "DD-PBE0": -0.12, "HISS": 0.11, "HSE06, relaxed": 0.34}, {"member": "cell 5, site 101 (Ga2Zn)", "note": "A form of it settled lower while its hops were searched.", "r²SCAN": 0.27, "HSE06": 0.03, "DD-PBE0": -0.44, "HISS": -0.2, "HSE06, relaxed": 0.01}, {"member": "cell 5, site 79 (Ga3)", "r²SCAN": 0.26, "HSE06": 0.01, "DD-PBE0": -0.5, "HISS": -0.29, "HSE06, relaxed": -0.01}, {"member": "cell 6, site 107 (Ga2Zn)", "r²SCAN": 0.33, "HSE06": 0.1, "DD-PBE0": -0.39, "HISS": -0.17, "HSE06, relaxed": 0.08}, {"member": "cell 6, site 89 (Ga2Zn)", "r²SCAN": 0.42, "HSE06": 0.2, "DD-PBE0": -0.28, "HISS": -0.03, "HSE06, relaxed": 0.19}, {"member": "cell 7, site 116 (Ga2Zn)", "note": "A form of it settled lower while its hops were searched.", "r²SCAN": 0.2, "HSE06": -0.06, "DD-PBE0": -0.57, "HISS": -0.4, "HSE06, relaxed": -0.08}, {"member": "cell 7, site 87 (GaZn2)", "r²SCAN": -0.04, "HSE06": -0.28, "DD-PBE0": -0.79, "HSE06, relaxed": -0.3}, {"member": "cell 8, site 152 (Ga2Zn)", "r²SCAN": 0.21, "HSE06": -0.03, "DD-PBE0": -0.54, "HISS": -0.34, "HSE06, relaxed": -0.05}, {"member": "cell 8, site 98 (GaZn3)", "r²SCAN": 0.86, "HSE06": 0.63, "DD-PBE0": 0.15, "HISS": 0.39}]}, {"quantity": "the energy of filling the same site's vacancy from ½F₂, from charge 0 to +1, with electrons at the conduction edge, in eV", "methods_and_checks": ["Plane-wave PAW DFT in our DFT code, in periodic amorphous cells of about 72 metal atoms that a learned potential quenched and r²SCAN relaxed. r²SCAN found the structures, and the hybrids are single points there. DD-PBE0 has 1/ε∞ of exact exchange, and HISS is a double range-separated hybrid. Each site is an O that was chosen at random, apart from its cell's others. \"HSE06, relaxed\" is no single point, but has each structure converged again in HSE06. At each charge DFT relaxed starting structures about the site. Where a first round of those gave a form of the wanted sort, with an even number of electrons, a learned potential proposed more. The lowest form of that sort was taken, which needn't be the lowest in the cell. Where hops were searched, it then settled, step by step, into any lower minimum that it reaches with its charge kept, either over less than 0.2 eV or, if that minimum is no hop away, by a way no higher than its lowest hop. The film wasn't annealed about it. At +1 it's the ion F⁻ at the chosen O's site, or within 2.5 Å of it. At −1, r²SCAN searched for a form that traps two further electrons on metals, of which one lies within 4.2 Å of that site or of the ion. Where there is none, or the level (+1/−1) lies over the conduction edge, it's a shallow donor as far as this search shows, and any such trap is at most metastable. Its starts had the ion at or beside its site, so that form and level are for an ion that has had no time to diffuse away. Parting into a neutral vacancy and a distant ion is often lower, and is estimated apart, where both were calculated. That adds the vacancy's formation energy to that of the added ion that is its cell's lowest in r²SCAN, with no interaction or barrier. Charge 0 wasn't searched, since all three traps of one electron that we tested gave it to the band in a larger cell. A formation energy has the Fermi level at the same method's conduction edge, counts F from ½F₂ and O from ½O₂ at rest, and has Kumagai and Oba's correction for a charge's images. A level (q/q′) is the Fermi level at which those charges' lowest forms tie. Unless they say otherwise, levels are counted from the same method's conduction edge in the perfect cell, with its atoms at rest, so a positive one is in the band. The valence edge is that cell's highest filled level, and a level under it means that the holes would rather be in the band. Two charges' forms may lie at different places, and what is calculated from both then includes the energy of that move. A site that has no such form, as one that traps nothing, has no value. At 30 sites of ten such defects in three compositions, r²SCAN's search was repeated with up to twice the starts and other random shakes. Of their 55 forms, 51 kept their energy within 0.05 eV. The other four differed by 0.3 to 0.5 eV (20 to 35% of r²SCAN's mean gap), two each way, so a search can miss a lower form. The two that fell were among the five traps beside F or Cl, so the level (+1/−1) may well be too high, there by 0.15 eV. In cells four times as large, relaxed again in r²SCAN at the lower cutoff and with no new search, 55 formation energies moved by 0.13 eV, and 39 levels by 0.12 (root mean squares; both about 9% of that gap). Those of charged added O, of two holes and of two trapped electrons moved by up to 0.5. At the same structures, 16 r²SCAN levels differed in VASP by 0.04 eV, and 47 formation energies by 0.08 (root mean squares; 3 and 6% of that gap). From each method's conduction edge, 27 two-electron levels of added O, and of N, F or Cl in an O's place, lay on average 0.60 eV higher in r²SCAN than in the RPA with G₀W₀'s edge, and 0.42 higher in HSE06 (20 and 14% of G₀W₀'s gap). DD-PBE0's and HISS's differed from the RPA's by 2 and 4% of it (root mean squares). No energy or level of this defect in an amorphous film was compared with a measurement, so those and their trends with composition are unchecked. In crystals, the enthalpies of making ZnF₂ and GaF₃ from their metals' oxides and F₂, with O₂ given off, were compared with measured ones, at 298 K and with r²SCAN's harmonic modes. HSE06's were 2.5% off (0.05 eV for each F; a root mean square), within our bar of 0.2 eV, r²SCAN's and DD-PBE0's 3%, and HISS's 6%. In crystalline In₂O₃ and ZnO, r²SCAN's search found no form that traps further electrons. That agrees with measured films of In₂O₃ and (Mg,Zn)O, in which F is a shallow donor, though most of their F gives no carrier. HSE06's gap of amorphous InGaZnO₄ is 21% under measured ones, and DD-PBE0's and HISS's are 8 to 9% over."], "members": [{"member": "cell 1, site 110 (GaZn3)", "r²SCAN": -4.07, "HSE06": -3.56, "DD-PBE0": -3.13, "HISS": -3.48, "HSE06, relaxed": -3.53}, {"member": "cell 1, site 138 (Ga2Zn2)", "r²SCAN": -4.96, "HSE06": -4.56, "DD-PBE0": -4.17, "HISS": -4.58, "HSE06, relaxed": -4.53}, {"member": "cell 2, site 102 (Ga3)", "r²SCAN": -4.05, "HSE06": -3.59, "DD-PBE0": -3.19, "HISS": -3.59, "HSE06, relaxed": -3.57}, {"member": "cell 2, site 115 (Ga2Zn)", "r²SCAN": -4.13, "HSE06": -3.71, "DD-PBE0": -3.34, "HISS": -3.81, "HSE06, relaxed": -3.69}, {"member": "cell 3, site 78 (GaZn2)", "r²SCAN": -4.21, "HSE06": -3.77, "DD-PBE0": -3.42, "HISS": -3.89, "HSE06, relaxed": -3.75}, {"member": "cell 3, site 89 (GaZn3)", "r²SCAN": -4.46, "HSE06": -4.0, "DD-PBE0": -3.64, "HISS": -4.15, "HSE06, relaxed": -3.97}, {"member": "cell 4, site 148 (Ga2Zn2)", "r²SCAN": -4.46, "HSE06": -4.0, "DD-PBE0": -3.59, "HISS": -3.98, "HSE06, relaxed": -3.97}, {"member": "cell 4, site 72 (Ga2Zn)", "r²SCAN": -4.7, "HSE06": -4.26, "DD-PBE0": -3.89, "HISS": -4.34, "HSE06, relaxed": -4.22}, {"member": "cell 5, site 101 (Ga2Zn)", "r²SCAN": -4.19, "HSE06": -3.79, "DD-PBE0": -3.45, "HISS": -3.98, "HSE06, relaxed": -3.76}, {"member": "cell 5, site 79 (Ga3)", "r²SCAN": -4.16, "HSE06": -3.74, "DD-PBE0": -3.35, "HISS": -3.8, "HSE06, relaxed": -3.72}, {"member": "cell 6, site 107 (Ga2Zn)", "r²SCAN": -4.14, "HSE06": -3.68, "DD-PBE0": -3.3, "HISS": -3.72, "HSE06, relaxed": -3.67}, {"member": "cell 6, site 89 (Ga2Zn)", "r²SCAN": -4.33, "HSE06": -3.9, "DD-PBE0": -3.51, "HISS": -3.99, "HSE06, relaxed": -3.87}, {"member": "cell 7, site 116 (Ga2Zn)", "r²SCAN": -4.18, "HSE06": -3.71, "DD-PBE0": -3.31, "HISS": -3.69, "HSE06, relaxed": -3.68}, {"member": "cell 7, site 87 (GaZn2)", "r²SCAN": -3.7, "HSE06": -3.27, "DD-PBE0": -2.87, "HISS": -3.26, "HSE06, relaxed": -3.25}, {"member": "cell 8, site 152 (Ga2Zn)", "r²SCAN": -3.84, "HSE06": -3.37, "DD-PBE0": -2.99, "HISS": -3.45, "HSE06, relaxed": -3.35}, {"member": "cell 8, site 98 (GaZn3)", "r²SCAN": -5.14, "HSE06": -4.71, "DD-PBE0": -4.37, "HISS": -4.9, "HSE06, relaxed": -4.68}], "agreement": {"margin": 0.05, "all methods": {"on_each_member's_sign": {"agree": 16, "disagree": 0}, "on_each_pair's_order": {"agree": 102, "disagree": 0, "too_close_to_tell": 18}}, "HSE06 against r²SCAN": {"on_each_member's_sign": {"agree": 16, "disagree": 0}, "on_each_pair's_order": {"agree": 106, "disagree": 0, "too_close_to_tell": 14}, "mean_difference": 0.444, "mean_absolute_difference_as_percent_of_the_mean_size": 10.3, "mean_absolute_difference_in_changes_between_members_as_percent_of_their_mean_size": 7.8}, "DD-PBE0 against r²SCAN": {"on_each_member's_sign": {"agree": 16, "disagree": 0}, "on_each_pair's_order": {"agree": 106, "disagree": 0, "too_close_to_tell": 14}, "mean_difference": 0.825, "mean_absolute_difference_as_percent_of_the_mean_size": 19.2, "mean_absolute_difference_in_changes_between_members_as_percent_of_their_mean_size": 12.8}, "HISS against r²SCAN": {"on_each_member's_sign": {"agree": 16, "disagree": 0}, "on_each_pair's_order": {"agree": 102, "disagree": 0, "too_close_to_tell": 18}, "mean_difference": 0.382, "mean_absolute_difference_as_percent_of_the_mean_size": 8.9, "mean_absolute_difference_in_changes_between_members_as_percent_of_their_mean_size": 26.7}, "HSE06, relaxed against r²SCAN": {"on_each_member's_sign": {"agree": 16, "disagree": 0}, "on_each_pair's_order": {"agree": 106, "disagree": 0, "too_close_to_tell": 14}, "mean_difference": 0.469, "mean_absolute_difference_as_percent_of_the_mean_size": 10.9, "mean_absolute_difference_in_changes_between_members_as_percent_of_their_mean_size": 8.0}}}, {"quantity": "the energy of filling the same site's vacancy from ½F₂, from charge +2 to +1, with electrons at the conduction edge, in eV", "methods_and_checks": ["Plane-wave PAW DFT in our DFT code, in periodic amorphous cells of about 72 metal atoms that a learned potential quenched and r²SCAN relaxed. r²SCAN found the structures, and the hybrids are single points there. DD-PBE0 has 1/ε∞ of exact exchange, and HISS is a double range-separated hybrid. Each site is an O that was chosen at random, apart from its cell's others. \"HSE06, relaxed\" is no single point, but has each structure converged again in HSE06. At each charge DFT relaxed starting structures about the site. Where a first round of those gave a form of the wanted sort, with an even number of electrons, a learned potential proposed more. The lowest form of that sort was taken, which needn't be the lowest in the cell. Where hops were searched, it then settled, step by step, into any lower minimum that it reaches with its charge kept, either over less than 0.2 eV or, if that minimum is no hop away, by a way no higher than its lowest hop. The film wasn't annealed about it. At +1 it's the ion F⁻ at the chosen O's site, or within 2.5 Å of it. At −1, r²SCAN searched for a form that traps two further electrons on metals, of which one lies within 4.2 Å of that site or of the ion. Where there is none, or the level (+1/−1) lies over the conduction edge, it's a shallow donor as far as this search shows, and any such trap is at most metastable. Its starts had the ion at or beside its site, so that form and level are for an ion that has had no time to diffuse away. Parting into a neutral vacancy and a distant ion is often lower, and is estimated apart, where both were calculated. That adds the vacancy's formation energy to that of the added ion that is its cell's lowest in r²SCAN, with no interaction or barrier. Charge 0 wasn't searched, since all three traps of one electron that we tested gave it to the band in a larger cell. A formation energy has the Fermi level at the same method's conduction edge, counts F from ½F₂ and O from ½O₂ at rest, and has Kumagai and Oba's correction for a charge's images. A level (q/q′) is the Fermi level at which those charges' lowest forms tie. Unless they say otherwise, levels are counted from the same method's conduction edge in the perfect cell, with its atoms at rest, so a positive one is in the band. The valence edge is that cell's highest filled level, and a level under it means that the holes would rather be in the band. Two charges' forms may lie at different places, and what is calculated from both then includes the energy of that move. A site that has no such form, as one that traps nothing, has no value. At 30 sites of ten such defects in three compositions, r²SCAN's search was repeated with up to twice the starts and other random shakes. Of their 55 forms, 51 kept their energy within 0.05 eV. The other four differed by 0.3 to 0.5 eV (20 to 35% of r²SCAN's mean gap), two each way, so a search can miss a lower form. The two that fell were among the five traps beside F or Cl, so the level (+1/−1) may well be too high, there by 0.15 eV. In cells four times as large, relaxed again in r²SCAN at the lower cutoff and with no new search, 55 formation energies moved by 0.13 eV, and 39 levels by 0.12 (root mean squares; both about 9% of that gap). Those of charged added O, of two holes and of two trapped electrons moved by up to 0.5. At the same structures, 16 r²SCAN levels differed in VASP by 0.04 eV, and 47 formation energies by 0.08 (root mean squares; 3 and 6% of that gap). From each method's conduction edge, 27 two-electron levels of added O, and of N, F or Cl in an O's place, lay on average 0.60 eV higher in r²SCAN than in the RPA with G₀W₀'s edge, and 0.42 higher in HSE06 (20 and 14% of G₀W₀'s gap). DD-PBE0's and HISS's differed from the RPA's by 2 and 4% of it (root mean squares). No energy or level of this defect in an amorphous film was compared with a measurement, so those and their trends with composition are unchecked. In crystals, the enthalpies of making ZnF₂ and GaF₃ from their metals' oxides and F₂, with O₂ given off, were compared with measured ones, at 298 K and with r²SCAN's harmonic modes. HSE06's were 2.5% off (0.05 eV for each F; a root mean square), within our bar of 0.2 eV, r²SCAN's and DD-PBE0's 3%, and HISS's 6%. In crystalline In₂O₃ and ZnO, r²SCAN's search found no form that traps further electrons. That agrees with measured films of In₂O₃ and (Mg,Zn)O, in which F is a shallow donor, though most of their F gives no carrier. HSE06's gap of amorphous InGaZnO₄ is 21% under measured ones, and DD-PBE0's and HISS's are 8 to 9% over."], "members": [{"member": "cell 1, site 110 (GaZn3)", "r²SCAN": -5.33, "HSE06": -5.43, "DD-PBE0": -6.06, "HISS": -6.18, "HSE06, relaxed": -5.43}, {"member": "cell 1, site 138 (Ga2Zn2)", "r²SCAN": -5.29, "HSE06": -5.43, "DD-PBE0": -6.05, "HISS": -6.12, "HSE06, relaxed": -5.43}, {"member": "cell 2, site 102 (Ga3)", "r²SCAN": -5.33, "HSE06": -5.42, "DD-PBE0": -6.08, "HISS": -6.29, "HSE06, relaxed": -5.44}, {"member": "cell 2, site 115 (Ga2Zn)", "r²SCAN": -4.91, "HSE06": -5.01, "DD-PBE0": -5.63, "HISS": -5.71, "HSE06, relaxed": -5.02}, {"member": "cell 3, site 78 (GaZn2)", "r²SCAN": -5.42, "HSE06": -5.59, "DD-PBE0": -6.25, "HISS": -6.37, "HSE06, relaxed": -5.59}, {"member": "cell 3, site 89 (GaZn3)", "r²SCAN": -5.86, "HSE06": -5.96, "DD-PBE0": -6.59, "HISS": -6.78, "HSE06, relaxed": -5.97}, {"member": "cell 4, site 148 (Ga2Zn2)", "r²SCAN": -4.87, "HSE06": -5.03, "DD-PBE0": -5.67, "HISS": -5.74, "HSE06, relaxed": -5.04}, {"member": "cell 4, site 72 (Ga2Zn)", "r²SCAN": -4.58, "HSE06": -4.65, "DD-PBE0": -5.23, "HISS": -5.13, "HSE06, relaxed": -4.66}, {"member": "cell 5, site 101 (Ga2Zn)", "r²SCAN": -5.05, "HSE06": -5.23, "DD-PBE0": -5.88, "HISS": -6.06, "HSE06, relaxed": -5.24}, {"member": "cell 5, site 79 (Ga3)", "r²SCAN": -4.72, "HSE06": -4.75, "DD-PBE0": -5.35, "HISS": -5.28, "HSE06, relaxed": -4.77}, {"member": "cell 6, site 107 (Ga2Zn)", "r²SCAN": -4.83, "HSE06": -4.94, "DD-PBE0": -5.57, "HISS": -5.67, "HSE06, relaxed": -4.94}, {"member": "cell 6, site 89 (Ga2Zn)", "r²SCAN": -5.18, "HSE06": -5.3, "DD-PBE0": -5.9, "HISS": -5.95, "HSE06, relaxed": -5.3}, {"member": "cell 7, site 116 (Ga2Zn)", "r²SCAN": -5.53, "HSE06": -5.69, "DD-PBE0": -6.35, "HISS": -6.46, "HSE06, relaxed": -5.69}, {"member": "cell 7, site 87 (GaZn2)", "r²SCAN": -4.79, "HSE06": -4.89, "DD-PBE0": -5.5, "HISS": -5.54, "HSE06, relaxed": -4.9}, {"member": "cell 8, site 152 (Ga2Zn)", "r²SCAN": -4.5, "HSE06": -4.53, "DD-PBE0": -5.16, "HISS": -5.23, "HSE06, relaxed": -4.53}, {"member": "cell 8, site 98 (GaZn3)", "r²SCAN": -3.38, "HSE06": -3.36, "DD-PBE0": -3.96, "HISS": -3.8, "HSE06, relaxed": -3.36}], "agreement": {"margin": 0.05, "all methods": {"on_each_member's_sign": {"agree": 16, "disagree": 0}, "on_each_pair's_order": {"agree": 110, "disagree": 2, "too_close_to_tell": 8}}, "HSE06 against r²SCAN": {"on_each_member's_sign": {"agree": 16, "disagree": 0}, "on_each_pair's_order": {"agree": 114, "disagree": 0, "too_close_to_tell": 6}, "mean_difference": -0.103, "mean_absolute_difference_as_percent_of_the_mean_size": 2.1, "mean_absolute_difference_in_changes_between_members_as_percent_of_their_mean_size": 10.4}, "DD-PBE0 against r²SCAN": {"on_each_member's_sign": {"agree": 16, "disagree": 0}, "on_each_pair's_order": {"agree": 113, "disagree": 0, "too_close_to_tell": 7}, "mean_difference": -0.729, "mean_absolute_difference_as_percent_of_the_mean_size": 14.7, "mean_absolute_difference_in_changes_between_members_as_percent_of_their_mean_size": 13.9}, "HISS against r²SCAN": {"on_each_member's_sign": {"agree": 16, "disagree": 0}, "on_each_pair's_order": {"agree": 110, "disagree": 2, "too_close_to_tell": 8}, "mean_difference": -0.796, "mean_absolute_difference_as_percent_of_the_mean_size": 16.0, "mean_absolute_difference_in_changes_between_members_as_percent_of_their_mean_size": 30.5}, "HSE06, relaxed against r²SCAN": {"on_each_member's_sign": {"agree": 16, "disagree": 0}, "on_each_pair's_order": {"agree": 114, "disagree": 0, "too_close_to_tell": 6}, "mean_difference": -0.109, "mean_absolute_difference_as_percent_of_the_mean_size": 2.2, "mean_absolute_difference_in_changes_between_members_as_percent_of_their_mean_size": 10.1}}}, {"quantity": "the barrier of the lowest hop found at charge +1 (F moves to another place), in eV"}]}